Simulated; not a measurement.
{"formula": "CaSc(BO3)2", "space_group": "R-3", "property": "a calculation that gave no result", "of": {"calculation": "magnetocrystalline anisotropy", "settings": {"functional": "r2SCAN", "self-consistent": false}}, "method": {"name": "magnetocrystalline anisotropy, for the crystal as relaxed in r²SCAN", "program": "dft"}, "notes": ["The remaining notes are on the crystal's structure and ground state.", "r²SCAN can give a metal moments that are too large, or that the real one lacks, and can choose the wrong order."], "caution": "The crystal's structure or ground state is in some doubt; see the notes after the results.", "structure": {"cell": {"a": 4.898, "c": 16.322}, "sites": [["Ca", "3a", 0, 0, 0], ["Sc", "3b", 0, 0, 0.5], ["B", "6c", 0, 0, 0.2431], ["O", "18f", 0.0276, 0.2919, 0.244]], "relaxed_in": "r²SCAN", "starting_structure": "a calculated one from the Alexandria database"}, "ground_state": {"method": "r²SCAN", "program": "dft", "energy_above_hull_meV_per_atom": 113, "magnetic_order": "ferromagnetic", "kind_of_order_is_decided_in_this_method": false}, "notes_on_the_results": {"notes": ["The anisotropy is not settled, since the spins' response to spin–orbit coupling could not be solved.", "The remaining notes are on the crystal's structure and ground state.", "The magnetic order is undecided, since a rougher run with opposed spins, which are slight within the atomic spheres, ended near or below parallel spins and wasn't followed up.", "The crystal's carriers and moments are those of holes in its anions' p bands. A functional without exact exchange spreads such holes too far, and so can a hybrid on the same symmetric structure. A real crystal would probably trap them, on single anions or in bonds between two, and not be a magnetic metal."]}, "run_times": {"this_calculation": ["r²SCAN single point with force-theorem magnetic anisotropy, stopped by an error (10 atoms, 432 k-points, spin-polarised): 24 s on 16 vCPUs (AMD EPYC)."]}}